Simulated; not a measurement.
{"formula": "NiPd14Au", "space_group": "Amm2", "property": "Mössbauer parameters", "of": {"nucleus": "197Au"}, "method": {"name": "r²SCAN", "program": "dft", "known_error": "Those of linear gold(I) were 11 to 38% too small, and those of square-planar gold(III) up to 1.9 mm/s off, most of all where the measured one is near zero. These runs use the DFT code's usual PAW data, as the ground state did."}, "notes": ["The hyperfine field rests on the calculated magnetic order, leaves out its orbital and dipolar parts, which can be as large, and isn't given as a value. It has hardly been tested at this nucleus, and may be several times off.", "Spin–orbit coupling is left out, which can move the gradients at and beside Au. In our tests it moved some heavy elements' by next to nothing, and Bi's in Bi₂Se₃ by over half.", "The gradients are those of the magnetic state, whose order, uneven filling of the orbitals or slight distortion can give a site a gradient or an asymmetry that the structure's symmetry forbids.", "The remaining notes are on the crystal's structure and ground state.", "r²SCAN can give a metal moments that are too large, or that the real one lacks, and can choose the wrong order."], "structure": {"cell": {"a": 9.094, "b": 5.509, "c": 9.551}, "sites": [["Ni", "2a", 0, 0, 0], ["Pd", "2b", 0.5, 0, 0.1729], ["Pd", "2b", 0.5, 0, 0.6732], ["Pd", "4c", 0.2467, 0, 0.8406], ["Pd", "4c", 0.2522, 0, 0.3389], ["Pd", "4d", 0, 0.2499, 0.2554], ["Pd", "4e", 0.5, 0.2492, 0.9234], ["Pd", "8f", 0.2481, 0.247, 0.0892], ["Au", "2a", 0, 0, 0.5047]], "relaxed_in": "r²SCAN", "starting_structure": "a calculated one from the Alexandria database"}, "values": {"sites": {"Au": {"isomer_shift_mm_per_s": null, "quadrupole_splitting_mm_per_s": 0.58, "Vzz_1e21_V_per_m2": 5.15, "asymmetry": 0.61, "Vzz_axis": "along b (towards a neighbouring Ni)", "contact_hyperfine_field_T": null}}}, "ground_state": {"method": "r²SCAN", "program": "dft", "energy_above_hull_meV_per_atom": 29, "magnetic_order": "ferromagnetic"}, "notes_on_the_results": {"notes": ["The parameters are for atoms at rest. Velocities are for the γ ray of 77.3 keV. The splitting has the sign of eQVzz, for the ground level's tabulated quadrupole moment Q of +547 mb (Stone, IAEA, INDC(NDS)-0833, 2021).", "At Au the isomer shift comes out as +1.41 mm/s.", "At Au the calculation gives a contact hyperfine field of −17.3 T, counted as positive along the crystal's net spin moment.", "The isomer shift is against a source in Pt, from the density at the nucleus by a straight line that is fitted to the measured shifts of 12 sites. It misses those by nearly a fifth of their range, so the shift isn't given as a value."]}, "run_times": {"this_property": ["r²SCAN single point with electric field gradients (16 atoms, 768 k-points, spin-polarised): 9.6 min on 16 vCPUs (Intel Xeon).", "r²SCAN single point with electric field gradients on a coarser k-mesh as a check (16 atoms, 384 k-points, spin-polarised): 4.2 min on 16 vCPUs (Intel Xeon).", "Together these used 3.7 vCPU-hours."]}}